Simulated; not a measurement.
{"formula": "ZnNiTcO4", "space_group": "P1", "property": "refractive index and optical absorption", "method": {"name": "r²SCAN+U by independent particles, moved to HSE06's gap, without excitons, local fields, phonons or spin–orbit coupling", "program": "dft", "known_error": "We have no test on magnets, and in our tests on 54 other crystals with direct gaps over 1.2 eV, it missed the refractive index measured below the gap by 3% on average."}, "notes": ["In a magnet one shift for all transitions is crude, and those within an ion's own shell, which colour many such crystals, are missing.", "The onsets share the error of HSE06's gap. In our tests on 44 magnetic insulators of 3d metals, HSE06 missed the measured gap, mostly an edge of absorption, by 0.7 eV on average, and was usually too wide.", "The remaining notes are on the crystal's structure and ground state.", "r²SCAN+U can choose the wrong magnetic order, or give one to a crystal that really has none.", "With a U, an order of the d orbitals can distort a crystal far more than it really does."], "caution": "Some of these results are doubtful; see the notes after them.", "structure": {"cell": {"a": 5.702, "b": 5.987, "c": 6.002, "alpha": 118.07, "beta": 118, "gamma": 91.43}, "sites": [["Zn", "1a", 0, 0, 0], ["Zn", "1a", 0.3637, 0.1151, 0.7321], ["Ni", "1a", 0.6024, 0.8575, 0.188], ["Ni", "1a", 0.9923, 0.4845, 0.9868], ["Tc", "1a", 0.5128, 0.4903, 0.4764], ["Tc", "1a", 0.9603, 0.492, 0.4801], ["O", "1a", 0.198, 0.7176, 0.9306], ["O", "1a", 0.2308, 0.2661, 0.4782], ["O", "1a", 0.2338, 0.7099, 0.4656], ["O", "1a", 0.2568, 0.2654, 0.0275], ["O", "1a", 0.7291, 0.7034, 0.9216], ["O", "1a", 0.7408, 0.2458, 0.5073], ["O", "1a", 0.7437, 0.75, 0.4783], ["O", "1a", 0.7672, 0.2585, 0.0325]], "relaxed_in": "r²SCAN+U (U = 2.4 eV on Ni)", "starting_structure": "a calculated one from the Materials Project"}, "values": {"refractive_index_at_long_wavelengths": 2.36, "electronic_permittivity": 5.59, "refractive_index_at_589_nm": 2.5, "refractive_index_at_589_nm_by_polarisation": {"along b": 2.3, "nearly perpendicular to the ab plane": 2.51, "along a": 2.69}, "birefringence_at_long_wavelengths": 0.316, "birefringence_at_589_nm": 0.399, "abbe_number": 11, "onset_of_direct_absorption_at_1_per_μm_eV": 2.83, "onset_above_band_gap_eV": 0.06, "onset_of_direct_absorption_at_10_per_μm_eV": 3.24, "direct_absorption_at_589_nm_per_μm": 0, "efficiency_of_an_ideal_solar_cell_0.5_μm_thick_by_direct_absorption_percent": 6.4}, "ground_state": {"method": "r²SCAN+U", "program": "dft", "energy_above_hull_meV_per_atom": 58, "magnetic_order": "antiferromagnetic"}, "notes_on_the_results": {"notes": ["Every transition is moved up by 1.25 eV, which makes the least direct gap 2.83 eV, as in HSE06. The band gap in HSE06 is 2.77 eV, and without phonons nothing is absorbed between the two.", "The transition across r²SCAN+U's least direct gap is weak: its Kane energy 2|p|²/m is 0.03 eV, as a mean over polarisations. No transition at that point up to 3.0 eV higher has a mean Kane energy of 1 eV.", "Some polarisation reaches 1 per μm at 2.83 eV, and at 2.93 eV all of them do, a spread of 0.10 eV. The first polarisation lies at 25° from b and the last at 14° from a, 83° apart.", "Up to 10 eV, the mean ε₂, smoothed by 0.1 eV, has peaks of 3.0 at 3.5 eV, 6.8 at 4.6 eV and 6.1 at 8.5 eV.", "Sunlight (AM1.5G) offers 3.4 mA/cm² above the band gap of 2.77 eV, of which a film 500 nm thick on a mirror, with no reflection at its front, absorbs 2.8 by direct transitions. With only the radiative loss of a perfect absorber with that gap, a film's efficiency would be 6.4%.", "HSE06 can hold up moments and open a false gap in a compound of a 4d or 5d metal that is really a metal, as many ruthenates and molybdates are.", "The remaining notes are on the crystal's structure and ground state.", "The crystal's relaxation began in space group Cm with 14 atoms in the primitive cell, and didn't keep that symmetry.", "The crystal lies 58 meV per atom above another structure of this formula, one from our own calculations in space group Imm2.", "The crystal has moments on Tc, which has no U, and in our tests on such compounds the gap in r²SCAN+U was typically a third of HSE06's."]}, "run_times": {"this_property": ["HSE06 single point with band energies (28 atoms, 24 k-points, bands at 7 k-points, spin-polarised): 1.9 min on 16 vCPUs (AMD EPYC).", "r²SCAN+U single point with independent-particle optics (28 atoms, 144 k-points, 250 bands, k·p interpolation between the k-points, spin-polarised): 7.3 min on 16 vCPUs (Intel Xeon).", "r²SCAN+U single point with independent-particle optics (28 atoms, 144 k-points, 1 k-point for the optics, 78 empty bands, spin-polarised): 11 min on 16 vCPUs (Intel Xeon).", "Together these used 5.4 vCPU-hours."]}}